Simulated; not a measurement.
{"formula": "CsGa2H3P2O10", "space_group": "P2_1/c", "property": "spin–orbit splittings at the band edges", "method": {"name": "r²SCAN with spin–orbit coupling", "program": "dft", "known_error": "In our tests on 11 semiconductors with no atom heavier than tellurium, r²SCAN's split-off energies were typically 5% under the measured ones (in Carrier and Wei, arXiv:cond-mat/0403409), while its gaps are usually too narrow, and its spin splittings have had only one test against measurement (Sakano et al., arXiv:1205.3005)."}, "notes": ["The bands, and so the gap, were made self-consistent with spin–orbit coupling, with no atom moved.", "The crystal has an inversion, which with time reversal keeps every level twofold, so no band's spins are split.", "Coordinates of k are in the reciprocal axes of the conventional cell.", "The remaining notes are on the crystal's structure and ground state.", "The gap in r²SCAN is typically 20 to 30% too narrow, by our tests."], "structure": {"cell": {"a": 4.519, "b": 5.994, "c": 16.068, "beta": 93.23}, "sites": [["Cs", "2a", 0, 0, 0], ["Ga", "4e", 0.0025, 0.1382, 0.747], ["H", "2d", 0.5, 0, 0.5], ["H", "4e", 0.3857, 0.6116, 0.3184], ["P", "4e", 0.4558, 0.6173, 0.1437], ["O", "4e", 0.1709, 0.6086, 0.3139], ["O", "4e", 0.246, 0.1135, 0.3009], ["O", "4e", 0.2877, 0.6726, 0.6675], ["O", "4e", 0.288, 0.0991, 0.66], ["O", "4e", 0.4698, 0.1403, 0.4477]], "relaxed_in": "r²SCAN", "starting_structure": "a calculated one from the Open Quantum Materials Database"}, "values": {"r²SCAN_gap_without_the_coupling_eV": 5.33, "r²SCAN_gap_with_the_coupling_eV": 5.34, "valence_top_at": "near k = (0, 0.25, 0)", "conduction_bottom_at": "Γ", "valence_spin_splitting_meV": 0, "valence_spin_splitting_coefficient_α_eV_Å": 0, "conduction_spin_splitting_meV": 0, "conduction_spin_splitting_coefficient_α_eV_Å": 0}, "ground_state": {"method": "r²SCAN", "program": "dft", "energy_above_hull_meV_per_atom": 0, "magnetic_order": "none"}, "notes_on_the_results": {"notes": ["Without the coupling, neither edge is a threefold level that lies clear of the other bands, so no split-off energy is given."]}, "run_times": {"this_property": ["r²SCAN+SOC single point with band energies (36 atoms, 24 k-points, with a search for the band edges over many further k-points): 18 s on 16 vCPUs (Intel Xeon)."]}}